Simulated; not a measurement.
{"title": "The residual resistivity of amorphous Ru65P35", "composition, at.%": {"Ru": 65.0, "P": 35.0}, "series": ["The residual resistivity of amorphous Ru–P"], "method": "The Kubo–Greenwood formula, summed by our own script on the levels and velocities of plane-wave PAW DFT in VASP 6.6.1, in r²SCAN, PBEsol and LDA, all on structures that PBEsol relaxed at 400 eV on 2×2×2 k-points. Each method has one self-consistent run on each cell, on 8 other inequivalent k-points, at 400 eV, with a Gaussian smearing of 0.1 eV and the PBE PAW datasets P and Ru. The runs have no spin, and no moments were tried. A periodic cell conducts perfectly by itself, so each one's conductivity, as a mean over directions, was summed with an added scattering rate η of 0.1 to 0.5 eV (a Lorentzian's half width), and fitted to 1/(ρ + aη) + cη. The result is the cells' mean ρ, and the extrapolation is our own. The atoms are at rest, so it leaves out phonons, as well as grain boundaries, surfaces, spin–orbit coupling and localisation beyond the cell.", "structures found by": "Three glasses of 140 atoms in a cube were quenched on the learned potential PET-MAD-XS, which has no spin, with every mass set to 40 u. Each random packing was held at 4200 K for 4 ps, cooled to 1260 K at a fixed volume, in 20 ps, and then further at zero pressure. The learned potential PET-MAD relaxed its atoms, and PBEsol then relaxed those and its volume. That is a far faster quench than any real one, and a deposited film may be less dense, differently ordered, partly crystalline or of several phases.", "our tests": "We haven't tested the size of the glass's cell, or the speed of its quench.", "lab check": "This method missed its lab check on glasses. r²SCAN (or PBEsol, for one with moments) was off by a factor of 1.5 on average, where our limit for passing is 1.35, against the measured resistivities of 14 amorphous alloys of transition metals with Si, Al or N. It was too low for 12 of them, and sevenfold too low for the richest in Si. It also put two of Ti with Si in the wrong order, among three pairs that differ only in composition. All were of two elements, only one had N, and none had Cu, Ru, Rh, Ir, B, C, O or two transition metals.", "results": {"r²SCAN": {"the residual resistivity, in µΩ·cm": 213, "the same from each cell alone, µΩ·cm": [225, 196, 219], "the same from η of 0.2 to 0.6 eV, µΩ·cm": 207, "states at the Fermi level, per eV and atom": 0.65}, "PBEsol": {"the residual resistivity, in µΩ·cm": 201, "the same from each cell alone, µΩ·cm": [212, 185, 207], "the same from η of 0.2 to 0.6 eV, µΩ·cm": 196, "states at the Fermi level, per eV and atom": 0.71}, "LDA": {"the residual resistivity, in µΩ·cm": 199, "the same from each cell alone, µΩ·cm": [209, 183, 204], "the same from η of 0.2 to 0.6 eV, µΩ·cm": 194, "states at the Fermi level, per eV and atom": 0.71}}, "the methods' range, as % of their mean": 7, "each element's rough share of the states at the Fermi level within the atoms' spheres, in r²SCAN, %": {"Ru": 97, "P": 3}, "the relaxed cells, in PBEsol": {"density, g/cm³": 9.38, "shortest and typical distance from an atom of the first element to the nearest of the second, Å": {"P–P": [2.17, 3.0], "P–Ru": [2.17, 2.27], "Ru–Ru": [2.44, 2.66]}}, "the first cell": {"vectors, Å": [[12.397, 0.0, 0.0], [0.0, 12.397, 0.0], [0.0, 0.0, 12.397]], "atoms, Å": [["P", 8.89, 3.39, 7.85], ["P", 11.05, 6.08, 12.01], ["P", 7.79, 6.27, 5.76], ["P", 7.65, 7.61, 0.64], ["P", 11.42, 5.21, 3.26], ["P", 4.45, 6.05, 0.41], ["P", 1.79, 2.5, 10.96], ["P", 11.56, 6.34, 7.7], ["P", 1.7, 5.38, 4.78], ["P", 3.52, 2.93, 5.23], ["P", 1.97, 5.59, 1.59], ["P", 11.77, 11.43, 4.21], ["P", 6.22, 12.2, 6.25], ["P", 7.53, 10.1, 11.64], ["P", 5.96, 4.13, 10.6], ["P", 2.27, 9.08, 3.29], ["P", 8.71, 9.8, 8.18], ["P", 8.73, 6.65, 9.88], ["P", 2.22, 2.2, 1.94], ["P", 10.44, 3.57, 10.48], ["P", 9.18, 1.74, 3.54], ["P", 5.44, 7.9, 9.56], ["P", 5.07, 5.54, 3.65], ["P", 6.62, 2.96, 4.29], ["P", 11.86, 8.28, 5.05], ["P", 8.07, 1.14, 12.23], ["P", 7.9, 8.98, 5.06], ["P", 11.22, 8.49, 1.74], ["P", 1.61, 11.84, 1.23], ["P", 4.24, 8.03, 5.85], ["P", 4.87, 2.47, 0.73], ["P", 3.01, 10.61, 8.91], ["P", 1.67, 8.57, 11.78], ["P", 10.83, 0.2, 0.84], ["P", 0.57, 1.87, 7.83], ["P", 4.72, 12.03, 11.59], ["P", 5.45, 5.06, 7.01], ["P", 8.95, 10.21, 2.57], ["P", 11.04, 3.04, 0.6], ["P", 2.3, 12.14, 5.69], ["P", 4.62, 9.88, 0.94], ["P", 4.15, 1.89, 8.18], ["P", 6.09, 11.82, 2.85], ["P", 12.24, 9.46, 8.04], ["P", 2.46, 5.6, 9.55], ["P", 0.17, 2.62, 4.06], ["P", 10.6, 9.82, 10.61], ["P", 7.86, 4.56, 1.47], ["P", 9.98, 0.94, 10.12], ["Ru", 7.91, 1.91, 9.89], ["Ru", 3.1, 8.2, 10.02], ["Ru", 11.98, 5.91, 5.42], ["Ru", 9.56, 11.64, 11.61], ["Ru", 10.09, 9.87, 4.59], ["Ru", 2.84, 3.85, 0.34], ["Ru", 4.47, 9.19, 7.79], ["Ru", 9.93, 0.16, 5.29], ["Ru", 3.56, 0.34, 9.68], ["Ru", 11.98, 1.96, 9.95], ["Ru", 7.33, 8.17, 7.16], ["Ru", 10.82, 5.68, 9.82], ["Ru", 3.07, 4.11, 3.29], ["Ru", 11.47, 11.67, 9.47], ["Ru", 9.33, 9.1, 0.49], ["Ru", 0.9, 3.43, 6.06], ["Ru", 8.75, 12.1, 8.66], ["Ru", 1.68, 7.78, 5.15], ["Ru", 5.5, 1.89, 10.92], ["Ru", 2.21, 1.55, 4.14], ["Ru", 3.38, 8.06, 0.91], ["Ru", 10.57, 2.66, 5.29], ["Ru", 11.83, 8.27, 11.67], ["Ru", 0.99, 3.98, 8.88], ["Ru", 6.08, 3.34, 8.49], ["Ru", 1.92, 8.52, 7.59], ["Ru", 0.6, 7.25, 9.41], ["Ru", 6.91, 12.04, 10.7], ["Ru", 3.05, 1.06, 0.11], ["Ru", 9.61, 5.08, 5.05], ["Ru", 6.5, 10.6, 8.29], ["Ru", 1.03, 9.96, 9.9], ["Ru", 12.29, 11.08, 12.11], ["Ru", 3.58, 3.42, 9.94], ["Ru", 3.9, 6.6, 8.03], ["Ru", 11.27, 1.03, 3.03], ["Ru", 8.66, 0.04, 1.88], ["Ru", 10.58, 10.8, 7.16], ["Ru", 7.65, 8.58, 9.89], ["Ru", 6.2, 0.68, 8.44], ["Ru", 6.88, 5.62, 12.12], ["Ru", 0.94, 9.32, 1.43], ["Ru", 9.89, 7.63, 6.09], ["Ru", 0.4, 3.78, 2.03], ["Ru", 5.41, 4.4, 1.71], ["Ru", 11.1, 10.77, 2.14], ["Ru", 2.82, 10.65, 12.09], ["Ru", 0.5, 10.19, 5.87], ["Ru", 10.74, 1.12, 7.52], ["Ru", 0.11, 4.15, 11.58], ["Ru", 7.4, 2.44, 2.17], ["Ru", 4.94, 10.23, 10.19], ["Ru", 8.23, 1.45, 6.88], ["Ru", 7.32, 0.69, 4.36], ["Ru", 1.3, 12.02, 7.97], ["Ru", 4.53, 12.03, 4.43], ["Ru", 3.85, 5.85, 5.51], ["Ru", 4.55, 5.97, 10.62], ["Ru", 8.17, 11.0, 6.15], ["Ru", 12.3, 6.48, 1.41], ["Ru", 1.54, 11.31, 3.48], ["Ru", 5.77, 7.15, 2.02], ["Ru", 4.09, 11.93, 7.15], ["Ru", 6.11, 0.48, 0.83], ["Ru", 8.27, 4.42, 9.91], ["Ru", 5.75, 8.31, 11.92], ["Ru", 1.9, 6.29, 11.69], ["Ru", 8.87, 3.3, 12.26], ["Ru", 11.08, 4.02, 7.47], ["Ru", 10.36, 8.27, 8.8], ["Ru", 3.12, 9.97, 5.37], ["Ru", 3.4, 3.89, 7.29], ["Ru", 7.33, 4.03, 6.21], ["Ru", 4.58, 9.33, 3.21], ["Ru", 9.42, 6.21, 1.19], ["Ru", 7.35, 5.13, 3.62], ["Ru", 5.72, 9.95, 5.67], ["Ru", 10.5, 7.23, 3.52], ["Ru", 4.9, 1.97, 3.13], ["Ru", 6.15, 7.46, 4.62], ["Ru", 5.41, 2.01, 6.09], ["Ru", 6.54, 6.1, 8.74], ["Ru", 0.31, 1.44, 0.42], ["Ru", 1.6, 5.88, 7.18], ["Ru", 9.91, 3.7, 2.52], ["Ru", 6.86, 10.13, 1.48], ["Ru", 8.14, 8.1, 2.91], ["Ru", 9.01, 5.78, 7.69], ["Ru", 0.14, 0.66, 5.71], ["Ru", 1.25, 0.15, 10.62], ["Ru", 3.15, 6.83, 3.08]]}, "run_times": ["melting and quenching, on the learned potential PET-MAD-XS, 3 runs (140 atoms): 835 to 1,178 s each on 4 vCPUs (AMD EPYC, Intel Xeon).", "relaxations with the learned potential PET-MAD, and not DFT, 3 runs (140 atoms): 26 to 29 s each on 4 vCPUs (AMD EPYC, Intel Xeon).", "PBEsol relaxation, in VASP, 8 runs (140 atoms): 180 to 2,322 s each on 32 vCPUs (AMD EPYC, Intel Xeon).", "r²SCAN single point with optical matrix elements, in VASP, 3 runs (140 atoms): 1,024 to 1,314 s each on 32 vCPUs (AMD EPYC, Intel Xeon).", "PBEsol single point with optical matrix elements, in VASP, 3 runs (140 atoms): 476 to 758 s each on 32 vCPUs (AMD EPYC, Intel Xeon).", "LDA single point with optical matrix elements, in VASP, 3 runs (140 atoms): 520 to 797 s each on 32 vCPUs (AMD EPYC)."]}